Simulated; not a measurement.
{"formula": "SrMg2(PO4)2", "space_group": "P-3", "property": "band gap under pressure", "method": {"name": "r²SCAN, from cells of slightly less and more volume with the shape and atoms relaxed, at 0 K", "program": "dft", "known_error": "In our tests of r²SCAN on nine mostly stiff crystals without moments, the gap's dE/d ln V was on average 1.0 eV from the measured one and its dE/dP 7 meV per GPa, though a soft crystal's error per GPa can be many times that."}, "notes": ["The remaining notes are on the crystal's structure and ground state.", "The gap in r²SCAN is typically 20 to 30% too narrow, by our tests."], "values": {"gap_slope_with_pressure_meV_per_GPa": 49.3, "gap_slope_with_log_volume_eV": -4.02, "least_direct_gap_slope_with_log_volume_eV": -4.02, "hydrostatic_bulk_modulus_GPa": 81.5}, "structure": {"cell": {"a": 5.234, "c": 7.845}, "sites": [["Sr", "1a", 0, 0, 0], ["Mg", "2d", "1/3", "2/3", 0.3038], ["P", "2d", "1/3", "2/3", 0.7367], ["O", "2d", "1/3", "2/3", 0.5442], ["O", "6g", 0.0373, 0.4122, 0.8051]], "relaxed_in": "r²SCAN", "starting_structure": "a calculated one, made by putting other elements into a structure from the Materials Project or the Crystallography Open Database and relaxing it with the learned potential PET-OMat"}, "ground_state": {"method": "r²SCAN", "program": "dft", "energy_above_hull_meV_per_atom": 24, "band_gap_eV": 5.54, "magnetic_order": "none"}, "notes_on_the_results": {"notes": ["With 2% less and more volume (steps of 0.02 in ln V), and the shape and atoms relaxed, the pressure changes by +1.72 and −1.54 GPa, which is a bulk modulus of 81.5 GPa. Each 1% of volume changes a by 0.32% and c by 0.36%.", "The r²SCAN gap changes by +80 meV when squeezed and by −81 meV when stretched, so dE/d ln V is −4.02 eV and dE/dP is 49.3 meV per GPa.", "The gap stays direct, so the least direct gap has nearly the same slope."]}, "run_times": {"this_property": ["r²SCAN relaxation in a fixed cell, 5 runs (13 atoms, 192 k-points): from 7 s (1 step) to 13 s (6 steps) on 16 vCPUs (AMD EPYC), summing to 46 s.", "r²SCAN single point with band energies, 3 runs (13 atoms, 48 k-points, bands at 48 k-points): 11 to 12 s each on 4 vCPUs (AMD EPYC), summing to 35 s.", "Together these used 15 vCPU-minutes."]}}